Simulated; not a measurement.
{"property": "adsorption energy", "adsorbate": "SiHMe3", "adsorbate_name": "trimethylsilane", "adsorbate_formula": "C3H10Si", "surface": "bare Ta(110)", "series": ["Adsorption of trimethylsilyl compounds, Me3SiX, on bare Ta(110), changing the group X", "Adsorption of SiHMe3 on the close-packed faces of bare metals, changing the metal"], "definition": "The energy of the slab with one adsorbate, less those of the relaxed clean slab and the free adsorbate, so that a negative one means binding. It has no zero-point, thermal or spin–orbit term.", "method": "Plane-wave PAW DFT, with a dipole correction and Gaussian smearing of 0.2 eV, extrapolated to none. r²SCAN+rVV10 relaxed the slabs at a cutoff of 570 eV with a shifted 3×3 mesh. rev-vdW-DF2 and vdW-DF2 each relaxed the lowest structure and its references again, with no search of its own (so a looser form may be lower in it) and with the slab scaled to its own lattice, at 510 eV (570 for vdW-DF2). The free adsorbate is in a box, at Γ with 0.01 eV of smearing, relaxed from a conformer that the learned potential OrbMol chose. The DFT code's cutoffs are the middle of a smooth edge, and its single points have its search for lower electronic states. The slab's runs have no spin.", "slab": "The slab was cut from the bulk crystal, with 4 atomic layers. The lowest 2 are held at the bulk's places. Its cell has 64 Ta, and one adsorbate on one side, which is 0.81 per nm².", "search": "The learned potential PET-MAD with D3 and another learned potential proposed poses from 240 starts and 48 further moves. DFT took a few steps in 22 trials, and went on to relax 11. The search was for the whole molecule, and didn't look for its reactions, whose products may lie much lower. Whichever whole structure was lowest was relaxed further, with a tolerance of 0.005 eV/Å, and 1 that then reacted was dropped, with any similar ones. Starts were put in contact, so a barrier may lie between the gas and a structure here.", "known_errors": "Against 16 measured energies of NH₃ and small organic molecules on Cu, Ag, Au and Pt, r²SCAN+rVV10 failed our check. It missed them by 0.22 eV on average (31% of their mean), always binding too strongly, and changes between like cases by 0.22 eV (42%). The other methods' errors in the energies were 11% in rev-vdW-DF2, 34% in vdW-DF2 and 55% in RPBE (4 cases). None of those adsorbates had Si. Against the RPA on its own structures, on Cu, Ru, Mo and TiN, r²SCAN+rVV10 bound molecules more strongly by 0.42 eV on average (44%, in 38 cases), and atoms and radicals by 0.45 eV (12%, in 17). rev-vdW-DF2 did so by 21% and 13%. In 70 random cases, two searches that were at least as thorough as this one differed by over 0.05 eV in five (by up to 1.2 eV, or about 50%), and in a sixth only one of them found a minimum with the molecule whole. So a lower structure is missed in a few per cent or more. In 25 cases, 1.3 to 2 times the area moved the energy by 0.02 eV on average (1%), and 0.19 at most. On ten metallic faces two more held layers moved CO's and O's energies by 0.06 eV on average (2%), and by 0.13 at most.", "adsorption_energy_eV": {"r²SCAN+rVV10": -0.41, "rev-vdW-DF2": -0.32, "vdW-DF2": -0.3}, "agreement": "The 3 functionals agree on the sign. They span 0.11 eV, or 27% of r²SCAN+rVV10's value.", "lower_product_from_another_start": {"about": "So in r²SCAN+rVV10 the whole adsorbate is at best metastable. The barrier to this wasn't calculated and may be high, and other products may lie lower.", "binding": "It is split into C3H9Si (bonded to the surface's Ta) and H (bonded to the surface's Ta). Within the adsorbate 1 Si–H bond opened.", "energy_from_the_same_zero_eV": {"r²SCAN+rVV10": -2.54, "rev-vdW-DF2": -2.04, "vdW-DF2": -1.08}}, "in_r²SCAN+rVV10": {"geometry": {"about": "A bond here is a distance within 0.4 Å of the sum of two covalent radii, or 0.3 Å with H.", "binding": "1 of its H is bonded to 1 Ta of the surface; 1 of its C is bonded to 1 Ta of the surface.", "bonds_to_the_surface": {"adsorbate H (which had bonds to 1 C) to surface Ta": {"ang": [2.29], "bond_index_ICOBI": [0.05]}, "adsorbate C (which had bonds to 3 H and 1 Si) to surface Ta": {"ang": [2.78], "bond_index_ICOBI": [0.12]}}, "height_of_its_lowest_C_over_the_outermost_Ta_ang": 2.93, "its_most_changed_bonds_free_and_adsorbed_ang": {"C–H": [[1.093, 1.118], [1.092, 1.104], [1.093, 1.097], [1.093, 1.095]], "Si–C": [[1.87, 1.893], [1.87, 1.864], [1.87, 1.865]]}, "largest_move_in_the_slab_but_for_H_ang": {"Ta": 0.16}, "shortest_distance_to_its_periodic_images_ang": 6.94}, "parts_of_the_energy_eV": {"straining_the_slab": 0.09, "straining_the_adsorbate": 0.07, "joining_the_two_in_those_shapes": -0.57}, "rVV10's_term_within_the_whole_eV": -0.34, "bader_charges_e": {"net_on_the_adsorbate's_atoms": -0.08, "at_its_closest_bonds_before_and_after": {"adsorbate H (which had bonds to 1 C)": [0.0, -0.06], "adsorbate C (which had bonds to 3 H and 1 Si)": [-0.73, -0.77], "surface Ta": [-0.13, 0.05]}}, "dipole_of_the_free_adsorbate_debye": 0.62, "work_function_clean_and_covered_eV": [4.98, 4.43], "d_band_centre_of_the_clean_site_from_the_fermi_level_eV": {"Ta": 1.24}, "structure": {"about": "In Å, from the slab's nearest atom, with z along the outward normal.", "cell_ang": [[11.41, 0.0, 0.0], [-3.803, 10.757, 0.0], [0.0, 0.0, 28.0]], "adsorbate": ["Si -0.22 -1.31 4.18", "H -0.64 -0.49 5.34", "C -1.60 -2.45 3.66", "H -1.90 -3.10 4.49", "H -1.28 -3.09 2.84", "H -2.48 -1.90 3.33", "C 1.34 -2.26 4.57", "H 1.18 -2.95 5.39", "H 2.16 -1.59 4.84", "H 1.65 -2.84 3.70", "C 0.18 -0.10 2.77", "H 0.81 0.73 3.09", "H 0.77 -0.70 2.04", "H -0.75 0.30 2.34"], "nearest_atoms_of_the_slab": ["Ta 0.00 0.00 0.00", "Ta 0.98 -2.71 -0.18", "Ta -1.89 -2.68 -0.18", "Ta 2.88 -0.01 -0.17", "Ta -2.85 0.01 -0.17", "Ta -0.94 2.70 -0.17", "Ta -0.94 -5.38 -0.16", "Ta 1.91 2.69 -0.18", "Ta -4.74 -2.69 -0.16", "Ta 3.83 -2.70 -0.15"]}}, "as_the_other_functionals_relaxed_it": {"rev-vdW-DF2": {"lattice_longer_by_percent": 0.2, "binding": "No atom of it is within bonding distance of the surface, and it has no ordinary hydrogen bond.", "distance_from_its_H_to_Ta_ang": 2.93}, "vdW-DF2": {"lattice_longer_by_percent": 2.7, "binding": "No atom of it is within bonding distance of the surface, and it has no ordinary hydrogen bond.", "distance_from_its_H_to_Ta_ang": 3.2}}, "orbital_levels_from_the_vacuum_eV": {"about": "An empty level within 1.2 eV of the vacuum is left out.", "r²SCAN+rVV10": {"free_adsorbate": {"highest_filled": -7.49}}}, "runs_below": "They are those on the slab with its adsorbate, and any that ran out of memory. The references' had like inputs, and are left out with their warnings. The first steps were stopped after six on purpose, which the DFT code can call a failure.", "run_times": ["relaxations with a learned potential, and not DFT (78 atoms): 24 s on one shared H100.", "search for poses with the learned potential PET-MAD-S 1.6.0 and D3 (78 atoms): 625 s on 16 vCPUs (AMD EPYC).", "run in the DFT code that needed more memory, 29 runs: 130 to 841 s each on 8 vCPUs (AMD EPYC, Intel Xeon).", "r²SCAN+rVV10 first steps from several poses in the DFT code, 6 runs (78 atoms): 1,205 to 3,515 s each on 16 vCPUs (AMD EPYC, Intel Xeon).", "r²SCAN+rVV10 relaxation, 13 runs (78 atoms): 194 to 3,369 s each on 16 vCPUs (AMD EPYC, Intel Xeon).", "r²SCAN+rVV10 single point, 3 runs (78 atoms): 452 to 788 s each on 16 vCPUs (AMD EPYC).", "rev-vdW-DF2 relaxation, 2 runs (78 atoms): 718 to 1,118 s each on 16 vCPUs (AMD EPYC).", "rev-vdW-DF2 single point, 2 runs (78 atoms): 111 to 121 s each on 16 vCPUs (AMD EPYC).", "vdW-DF2 relaxation, 2 runs (78 atoms): 1,098 to 1,176 s each on 16 vCPUs (AMD EPYC).", "vdW-DF2 single point, 2 runs (78 atoms): 219 to 244 s each on 16 vCPUs (AMD EPYC)."]}